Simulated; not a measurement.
{"formula": "Se2S", "space_group": "C2", "property": "electronic permittivity and Born charges", "method": {"name": "HSE06 perturbation theory, with the ions held, on the structure from r²SCAN+rVV10", "program": "dft", "known_error": "In our tests of HSE06 on 19 crystals without moments, the electronic permittivity was typically 2% from the measured one, and at worst 35% too low."}, "notes": ["The indices and the reflectance, at normal incidence, hold well below the gap and above the vibrations, and the polarisability is by Clausius and Mossotti's relation. A single permittivity is a mean over directions, and the single index and the reflectance follow from the mean electronic permittivity. The principal indices are listed lowest first, and the birefringence is their spread.", "Tensors have x along a and y in the plane of a and b, and a Born tensor is that of the atom at its site's listed position, with a row for each direction of the field.", "The structure's stability wasn't tested in HSE06.", "The remaining notes are on the crystal's structure and ground state.", "The gap in r²SCAN+rVV10 is typically 20 to 30% too narrow, by our tests."], "caution": "Some of these results are doubtful; see the notes after them.", "structure": {"cell": {"a": 7.286, "b": 4.447, "c": 4.825, "beta": 90.69}, "sites": [["Se", "4c", 0.1148, 0, 0.3256], ["S", "2a", 0, 0.3068, 0]], "relaxed_in": "r²SCAN+rVV10", "starting_structure": "a calculated one from the Alexandria database"}, "values": {"electronic_permittivity": 7.27, "refractive_index": 2.7, "principal_refractive_indices": [2.344, 2.511, 3.162], "birefringence": 0.818, "reflectance_below_the_gap": 0.211, "electronic_polarisability_Å3_per_formula_unit": 12.6, "electronic_permittivity_tensor": [[6.31, 0, -0.04], [0, 5.49, 0], [-0.04, 0, 10.0]], "born_charges_e": [{"site": "Se", "mean": 0.28, "tensor": [[0.38, -0.68, -0.12], [-0.71, 0.07, -0.38], [-0.11, -0.74, 0.38]]}, {"site": "S", "mean": -0.55, "tensor": [[-0.76, 0, 0.24], [0, -0.14, 0], [0.21, 0, -0.76]]}]}, "ground_state": {"method": "r²SCAN+rVV10", "program": "dft", "energy_above_hull_meV_per_atom": 35, "magnetic_order": "none"}, "notes_on_the_results": {"notes": ["Where the gap without exact exchange is narrow or closed, as it is here, HSE06's electronic permittivity can be far off.", "The remaining notes are on the crystal's structure and ground state.", "The crystal's relaxation began in space group P1 with 3 atoms in the primitive cell, and ended within 0.03 Å of the higher symmetry of space group C2."]}, "run_times": {"this_property": ["HSE06 single point (3 atoms, 60 k-points): 7 s on 16 vCPUs (AMD EPYC).", "HSE06 DFPT permittivity and Born charges with their ground state (3 atoms, 60 k-points, 384-point k-mesh for the field's response in a reduced basis, 1,152-point k-mesh for the sum of the electric susceptibility, 3×3×3 k-mesh for the exact exchange in that response): 29 min on 16 vCPUs (AMD EPYC).", "Together these used 7.7 vCPU-hours."]}}